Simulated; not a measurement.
{"formula": "Ba6Zn2In", "space_group": "Immm", "property": "electric field gradients and quadrupole couplings", "method": {"name": "r²SCAN", "program": "dft", "known_error": "In our tests on 74 crystals, none a known magnet or with a U, 83 quadrupole couplings lay typically 10% from the measured ones, but small ones can be far off, and in four salts with nearly degenerate d orbitals Fe's Mössbauer splittings were mostly 1.6 to 3 times too large."}, "notes": ["The gradients are for atoms at rest. Vzz is the tensor's principal value of largest size. A coupling is the size of eQVzz/h, for the isotope's tabulated quadrupole moment Q (Stone, IAEA, INDC(NDS)-0833, 2021). A site's number counts its element's sites in the structure's order.", "Spin–orbit coupling is left out, which can move the gradients at and beside In. In our tests it moved some heavy elements' by next to nothing, and Bi's in Bi₂Se₃ by over half.", "The remaining notes are on the crystal's structure and ground state.", "r²SCAN can give a metal moments that are too large, or that the real one lacks, and can choose the wrong order."], "caution": "Some of these results are doubtful; see the notes after them.", "structure": {"cell": {"a": 11.247, "b": 11.9, "c": 12.038}, "sites": [["Ba", "8l", 0, 0.3187, 0.2486], ["Ba", "8m", 0.1878, 0, 0.165], ["Ba", "8n", 0.2718, 0.3264, 0], ["Zn", "4g", 0, 0.1694, 0], ["Zn", "4i", 0, 0, 0.3958], ["In", "2b", 0, 0.5, 0.5], ["In", "2d", 0.5, 0, 0.5]], "relaxed_in": "r²SCAN", "starting_structure": "a calculated one from the Alexandria database"}, "values": {"sites": {"Ba1": {"Vzz_1e21_V_per_m2": 7.94, "asymmetry": 0.74, "isotope": "137Ba", "quadrupole_coupling_size_MHz": 45.3, "highest_NQR_line_MHz": 24.7}, "Ba2": {"Vzz_1e21_V_per_m2": 3.33, "asymmetry": 0.78, "isotope": "137Ba", "quadrupole_coupling_size_MHz": 19.0, "highest_NQR_line_MHz": 10.4}, "Ba3": {"Vzz_1e21_V_per_m2": -7.47, "asymmetry": 0.82, "isotope": "137Ba", "quadrupole_coupling_size_MHz": 42.6, "highest_NQR_line_MHz": 23.6}, "Zn1": {"Vzz_1e21_V_per_m2": -1.16, "asymmetry": 0.87, "isotope": "67Zn", "quadrupole_coupling_size_MHz": 3.41, "highest_NQR_line_MHz": 0.922}, "Zn2": {"Vzz_1e21_V_per_m2": -1.82, "asymmetry": 0.45, "isotope": "67Zn", "quadrupole_coupling_size_MHz": 5.38, "highest_NQR_line_MHz": 1.56}, "In1": {"Vzz_1e21_V_per_m2": 1.48, "asymmetry": 0.52, "Vzz_axis": "along b", "isotope": "115In", "quadrupole_coupling_size_MHz": 27.7, "highest_NQR_line_MHz": 4.51}, "In2": {"Vzz_1e21_V_per_m2": 5.76, "asymmetry": 0.26, "Vzz_axis": "along b (towards a neighbouring Zn)", "isotope": "115In", "quadrupole_coupling_size_MHz": 107, "highest_NQR_line_MHz": 17.8}}}, "ground_state": {"method": "r²SCAN", "program": "dft", "energy_above_hull_meV_per_atom": 33, "magnetic_order": "ferromagnetic"}, "notes_on_the_results": {"notes": ["At In1, a coarser mesh of k-points changes the gradient by 10%.", "By Löwdin's projections, In1's p orbital along the axis of Vzz holds 0.86 electrons, and the two across it 0.80 each on average; In2's p orbital along the axis of Vzz holds 0.79 electrons, and the two across it 0.83 each on average. These counts move charge from anions to cations, so they compare only between sites with like neighbours, and to about 0.03 electron. In our tests an imbalance of under 0.2 electron followed the gradient poorly.", "At Ba1, Ba2, Ba3, Zn1 and Zn2, a coarser mesh of k-points may change the gradient by up to a quarter, or by 0.04 × 10²¹ V/m² where it is small.", "The gradients are those of the magnetic state, whose order, uneven filling of the orbitals or slight distortion can give a site a gradient or an asymmetry that the structure's symmetry forbids. Where it makes a site's atoms differ, the largest is given. Vzz runs from +4.63 to +5.76 at In2, from +7.56 to +7.94 at Ba1, from −2.28 to +3.33 at Ba2, from −1.16 to −1.01 at Zn1 and from −1.82 to −1.18 at Zn2. An NQR line leaves out the hyperfine field of that order, which would split it.", "Where the asymmetry is near 1, Vzz's sign and axis say little.", "The remaining notes are on the crystal's structure and ground state.", "A distortion to a lower symmetry shifts atoms by up to 0.03 Å, which is averaged out in the structure that is given."]}, "run_times": {"this_property": ["r²SCAN single point with electric field gradients, with its SCF unconverged, 4 runs (36 atoms, spin-polarised): from 8.1 min to 41 min (both of those: 32 k-points) on 16 vCPUs, summing to 96 min.", "r²SCAN single point with electric field gradients, 2 runs (36 atoms, spin-polarised): 36 min (32 k-points) and 43 min (75 k-points) on 32 vCPUs (Intel Xeon).", "r²SCAN single point, with its SCF unconverged (36 atoms, 63 k-points, spin-polarised): 12 min on 16 vCPUs (AMD EPYC).", "r²SCAN single point (36 atoms, 63 k-points, spin-polarised): 71 min on 32 vCPUs (Intel Xeon).", "Together these used 109 vCPU-hours."]}}